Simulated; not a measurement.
{"formula": "Sr2Bi4Ti5O18", "space_group": "P1", "property": "orbital make-up of the electronic states", "method": {"name": "r²SCAN, with Löwdin's projections of the states", "program": "our DFT code", "known_error": "In our tests on 61 crystals, our DFT code and VASP agreed within 0.05 eV on a centre and 1 point on a share nine times in ten, but another choice of orbitals often changes a share by 10 to 60% of itself, and typically moves a centre by 0.1 eV, or by 0.3 for an early metal's d and 0.7 for a metal's p."}, "notes": ["Our DFT code projects the states on free atoms' orbitals, made orthogonal by Löwdin's method, and our own script averages over energy, so counts and shares are approximate.", "A shell's centre is the mean energy of the middle 80% of its filled states, over all its element's atoms, and its marks are the means around their 10% and 90% points. Its count includes its share of the bonds, so a formally empty shell has one too.", "What a shell has below the lowest energy that is counted, as in the 2s bands of N, O and F, is left out, so its count can be short.", "Energies are from the valence-band top, and states are counted down to −12 eV, or −17 for Bi 6s. A shell may have gaps between its marks, so its centre is a mean and needn't be a level. Weight in a distant band can pull a mark far out, and the centre too.", "The shares of the highest filled and the lowest empty state are means over any states that are degenerate with them. Those within 0.3 eV can differ, since a flatter band nearby can outweigh that state.", "The rest of the states lies in shells that aren't named, such as most elements' outer s, or in no orbital, as between the atoms. Most metals' empty p shells aren't projected on, so their neighbours' counts and shares take in part of that weight.", "The empty d shell of Sr is projected on for the shares, and not for the counts.", "The d shell of Sr is wide enough to take in part of the neighbours' states, so its weight in the filled states can be too high.", "These states are calculated without spin–orbit coupling, which would split Bi 6p."], "caution": "The crystal's structure or ground state is in some doubt; see the notes after the results.", "structure": {"cell": {"a": 5.473, "b": 5.495, "c": 24.635, "alpha": 96.37, "beta": 90.17, "gamma": 90.63}, "sites": [["Sr", "1a", 0, 0, 0], ["Sr", "1a", -0.0022, 0.1676, 0.3319], ["Sr", "1a", 0.4901, 0.67, 0.3325], ["Sr", "1a", 0.4995, 0.5877, 0.1707], ["Bi", "1a", 0.003, 0.2017, 0.5015], ["Bi", "1a", 0.0184, 0.0428, 0.1633], ["Bi", "1a", 0.0296, 0.8228, 0.7981], ["Bi", "1a", 0.4892, 0.3257, 0.7971], ["Bi", "1a", 0.4978, 0.7007, 0.5015], ["Bi", "1a", 0.5263, 0.4701, 0.9849], ["Bi", "1a", 0.53, 0.7651, 0.6938], ["Bi", "1a", 0.9822, 0.2663, 0.6946], ["Ti", "1a", -0.0025, 0.5399, 0.0857], ["Ti", "1a", 0.01, 0.4591, 0.9124], ["Ti", "1a", 0.4927, 0.9469, 0.9124], ["Ti", "1a", 0.4966, 0.1304, 0.252], ["Ti", "1a", 0.4965, 0.2076, 0.4119], ["Ti", "1a", 0.4989, 0.2897, 0.5828], ["Ti", "1a", 0.5039, 0.0561, 0.086], ["Ti", "1a", 1.0023, 0.7911, 0.583], ["Ti", "1a", 0.9972, 0.7072, 0.4124], ["Ti", "1a", 0.994, 0.6281, 0.2533], ["O", "1a", 0.029, 0.6455, 0.1737], ["O", "1a", 0.0345, 0.4363, 0.8415], ["O", "1a", 0.0505, 0.7975, 0.4928], ["O", "1a", 0.1971, 0.857, 0.0877], ["O", "1a", 0.2189, 0.4613, 0.4059], ["O", "1a", 0.2073, 0.0982, 0.5789], ["O", "1a", 0.2504, 0.2252, 0.9316], ["O", "1a", 0.2305, 0.3968, 0.2589], ["O", "1a", 0.2504, 0.8963, 0.2623], ["O", "1a", 0.2419, 0.079, 0.7469], ["O", "1a", 0.2654, 0.5768, 0.7473], ["O", "1a", 0.2468, 0.7197, 0.9335], ["O", "1a", 0.2818, 0.5969, 0.5786], ["O", "1a", 0.2632, 0.9614, 0.4049], ["O", "1a", 0.2632, 0.3444, 0.0897], ["O", "1a", 0.432, 0.0948, 0.1738], ["O", "1a", 0.4336, 0.2928, 0.4928], ["O", "1a", 0.4596, 0.9207, 0.8414], ["O", "1a", 0.5231, 0.0455, 0.0121], ["O", "1a", 0.5328, 0.1997, 0.3342], ["O", "1a", 0.5598, 0.3459, 0.6541], ["O", "1a", 0.7123, 0.5211, 0.4226], ["O", "1a", 0.7192, 0.8069, 0.0984], ["O", "1a", 0.7366, 0.2251, 0.9251], ["O", "1a", 0.7261, 0.4111, 0.2469], ["O", "1a", 0.7264, 0.0378, 0.5612], ["O", "1a", 0.742, 0.081, 0.7477], ["O", "1a", 0.75, 0.9104, 0.2481], ["O", "1a", 0.7637, 0.5788, 0.7476], ["O", "1a", 0.7393, 0.7111, 0.927], ["O", "1a", 0.7618, 0.5391, 0.5603], ["O", "1a", 0.7627, 0.3, 0.1026], ["O", "1a", 0.7713, 0.0196, 0.4209], ["O", "1a", 0.9386, 0.8423, 0.6544], ["O", "1a", 0.9482, 0.5023, 0.0118], ["O", "1a", 0.9503, 0.6891, 0.3338]], "relaxed_in": "r²SCAN", "starting_structure": "a calculated one from the Materials Project"}, "values": {"filled_shells": {"Bi 6s": {"electrons_per_atom": 1.8, "centre_eV": -8.11, "lower_mark_eV": -9.8, "upper_mark_eV": -1.0}, "Bi 6p": {"electrons_per_atom": 1.3, "centre_eV": -3.58, "lower_mark_eV": -4.9, "upper_mark_eV": -1.3}, "Ti 3d": {"electrons_per_atom": 2.0, "centre_eV": -3.19, "lower_mark_eV": -4.5, "upper_mark_eV": -1.5}, "O 2p": {"electrons_per_atom": 5.0, "centre_eV": -2.38, "lower_mark_eV": -4.4, "upper_mark_eV": -0.7}}, "shares_within_0.3_eV_of_the_valence_band_top_percent": {"O 2p": 86, "Bi 6s": 7, "Bi 6p": 2, "Ti 3d": 2, "Sr 4d": 1, "the rest": 2}, "shares_within_0.3_eV_of_the_conduction_band_bottom_percent": {"Ti 3d": 93, "O 2p": 5, "Bi 6p": 1, "Sr 4d": 1, "the rest": 1}, "shares_of_the_highest_filled_state_percent": {"O 2p": 97, "Sr 4d": 1, "the rest": 1}, "shares_of_the_lowest_empty_state_percent": {"Ti 3d": 98, "O 2p": 1, "the rest": 1}}, "ground_state": {"method": "r²SCAN", "program": "our DFT code", "energy_above_hull_meV_per_atom": 3, "magnetic_order": "none"}, "notes_on_the_results": {"notes": ["The remaining notes are on the crystal's structure and ground state.", "The crystal's relaxation moved far from the starting structure.", "Without spin–orbit coupling, a wide gap in r²SCAN of an oxide of Bi is typically within about 10% of the measured edge of absorption."]}, "run_times": {"this_property": ["Our DFT code, r²SCAN single point with density of states, 2 runs (58 atoms, 75 k-points, 300-point k-mesh for the density of states): 26 min each on 16 vCPUs (AMD EPYC).", "Of these, the runs added for the analysis of the shells (methods run: r²SCAN) used 6.8 vCPU-hours.", "Of these, the runs added for the analysis of the band edges (methods run: r²SCAN) used 7.0 vCPU-hours.", "A calculation may also rest on runs that weren't added for it."]}}